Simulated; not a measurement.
{"formula": "NaFeF3", "space_group": "Pnma", "property": "band gap", "method": {"name": "HSE06, without phonons or spin–orbit coupling", "program": "dft", "known_error": "In our tests on 44 magnetic insulators of 3d metals, HSE06 missed the measured gap, mostly an edge of absorption, by 0.7 eV on average, and was usually too wide."}, "notes": ["Excitations within a partly filled d shell can absorb light far below this gap.", "The remaining notes are on the crystal's structure and ground state.", "r²SCAN+U can choose the wrong magnetic order, or give one to a crystal that really has none."], "values": {"band_gap_eV": 3.67, "gap_type": "direct", "valence_top_at": "Γ", "conduction_bottom_at": "Γ", "least_direct_gap_eV": 3.67, "sizes_of_the_largest_moments_within_atomic_spheres_μB": {"Fe": 3.44}}, "measured": ["Measured: ordered moment 4.246 μB (for Fe, 2 K, neutron powder diffraction).", "Measured: ordered moment 4.25 μB (for Fe, at 2 K, by neutron diffraction, on a powder)."], "structure": {"cell": {"a": 5.639, "b": 7.923, "c": 5.427}, "sites": [["Na", "4c", 0.0581, 0.25, 0.4831], ["Fe", "4a", 0, 0, 0], ["F", "4c", 0.4443, 0.25, 0.6193], ["F", "8d", 0.2069, 0.5636, 0.6868]], "relaxed_in": "r²SCAN+U (U = 2.5 eV on Fe)", "starting_structure": "a calculated one from the Materials Project"}, "ground_state": {"method": "r²SCAN+U", "program": "dft", "energy_above_hull_meV_per_atom": 0, "band_gap_eV": 3.02, "magnetic_order": "antiferromagnetic"}, "run_times": {"this_property": ["HSE06 single point with band energies (20 atoms, 24 k-points, bands at 4 k-points, spin-polarised): 77 s on 16 vCPUs (Intel Xeon)."]}}